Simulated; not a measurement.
{"formula": "Ca2GaGeP", "space_group": "P2_1/m", "property": "relaxed structure and formation energy", "method": {"name": "r²SCAN+rVV10", "program": "dft", "known_error": "On compounds with a large volume per atom in our tests, it missed measured formation enthalpies by 0.06 eV per atom and volumes by 1.7% on average. Its competing phases and elements may have used any of our builds. Put on one zero, their energies agreed within 0.13 meV per atom in nine of ten, but about one magnetic run in fifty ended in another state."}, "notes": ["A learned potential took the relaxation's first steps, and DFT finished it. No distortion of lower symmetry was looked for, except any that an order of spins or orbitals brings, so the crystal may be unstable against one.", "The hull is built from a list of measured and predicted phases of these elements, in the same method. Most of those were relaxed by a learned potential and then loosely by DFT, which in a few left the potential's cell as it was.", "A label such as Ca1 counts that element's sites, in the structure's order.", "Our list of phases has no other structure of this formula, so none was compared."], "caution": "Some of these results are doubtful; see the notes after them.", "values": {"formation_energy_eV_per_atom": -0.851, "energy_above_hull_meV_per_atom": 70, "cohesive_energy_eV_per_atom": 3.86, "band_gap_eV": 0.06, "gap_is_direct": false, "least_direct_gap_eV": 0.72, "density_g_per_cm3": 3.42, "volume_Å3_per_atom": 24.59, "magnetic_order": "none", "dimensions_of_bonding": 3, "is_polar": false, "nearest_neighbours_Å": {"Ga–P": 2.27, "Ga–Ge": 2.47, "Ca–P": 2.79}, "neighbours": {"Ca1": "2 P at 2.81 Å (93° apart), 1 Ga at 3.14 Å and 3 Ge (2 at 3.22 and 1 at 3.26 Å)", "Ca2": "3 P (1 at 2.79 and 2 at 2.85 Å), 1 Ga at 3.24 Å and 2 Ge at 3.29 Å [1 more Ge at 3.78 Å]", "Ga": "1 P at 2.27 Å and 2 Ge at 2.47 Å", "Ge": "2 Ga at 2.47 Å (112° apart) and 5 Ca (2 at 3.22, 1 at 3.26 and 2 at 3.29 Å) [1 more Ca at 3.78 Å]", "P": "1 Ga at 2.27 Å and 5 Ca (1 at 2.79, 2 at 2.81 and 2 at 2.85 Å) [PGaCa₅ octahedron, angles 84 to 96°]"}, "shortest_distances_of_other_pairs_Å": {"Ca–Ca": 3.89}, "lowest_mixture_of_other_formulas": [{"formula": "CaGaGe", "space_group": "P6_3/mmc", "share_of_atoms": 0.467, "formation_energy_eV_per_atom": -0.631, "structure_is_from": "the Materials Project"}, {"formula": "Ca11GaP9", "space_group": "Iba2", "share_of_atoms": 0.233, "formation_energy_eV_per_atom": -1.32, "structure_is_by_analogy": true}, {"formula": "Ca3GaP3", "space_group": "Pnma", "share_of_atoms": 0.233, "formation_energy_eV_per_atom": -1.203, "structure_is_by_analogy": true}, {"formula": "CaGe2", "space_group": "R-3m", "share_of_atoms": 0.067, "formation_energy_eV_per_atom": -0.571, "structure_is_from": "the Materials Project"}], "energy_above_that_mixture_meV_per_atom": 70}, "structure": {"cell": {"a": 7.187, "b": 4.098, "c": 8.721, "beta": 106.81}, "sites": [["Ca", "2e", 0.1724, 0.25, 0.3989], ["Ca", "2e", 0.229, 0.25, 0.969], ["Ga", "2e", 0.4988, 0.25, 0.7282], ["Ge", "2e", 0.6996, 0.25, 0.3042], ["P", "2e", 0.8285, 0.25, 0.8225]], "relaxed_in": "r²SCAN+rVV10", "before_relaxation": {"source": "a calculated one from the Alexandria database", "space_group": "P2_1/m", "cell": {"a": 7.249, "b": 4.139, "c": 8.787, "beta": 106.72}, "sites": [["Ca", "2e", 0.1722, 0.25, 0.3976], ["Ca", "2e", 0.229, 0.25, 0.9708], ["Ga", "2e", 0.4994, 0.25, 0.7272], ["Ge", "2e", 0.7017, 0.25, 0.3044], ["P", "2e", 0.8303, 0.25, 0.8228]]}}, "notes_on_the_results": {"notes": ["With a gap as narrow as this crystal's, r²SCAN+rVV10 can put the wrong valley lowest, as it does in Ge.", "Through its 2 P, Ca1 shares an edge with 1 Ca, and corners with 6 Ca (Ca–P–Ca 93 to 172°). Through its 3 P, Ca2 shares edges with 3 Ca, and corners with 6 Ca (Ca–P–Ca 92 to 172°). That count leaves out Ga and Ge.", "The formation energy is relative to fcc Ca, α-Ga, diamond Ge and black P (measured enthalpies usually start from red P or else from white P, which lies higher).", "No moments survive from a start with parallel spins.", "The band gap is indirect, from Γ to a point near k = (0.27, 0.46, −0.15). The least direct gap lies at Γ. Here k is in the reciprocal axes of the conventional cell.", "In r²SCAN+rVV10, a gap as narrow as this crystal's is often half the real one, or less."]}, "run_times": {"relaxation_and_ground_state": ["The learned potential PET-MAD, first guess at the structure, which DFT may not use (10 atoms): 15 s on 4 vCPUs (Intel Xeon).", "r²SCAN+rVV10 single point, 3 runs (10 atoms): from 9 s (50 k-points, light settings) to 14 s (36 k-points, spin-polarised) on 4 vCPUs (AMD EPYC), summing to 34 s.", "r²SCAN+rVV10 single point, 2 runs (10 atoms): 13 s (360 k-points) and 16 s (168 k-points) on 16 vCPUs (AMD EPYC).", "r²SCAN+rVV10 relaxation (10 atoms, 72 k-points, 6 steps): 23 s on 16 vCPUs (AMD EPYC).", "r²SCAN+rVV10 single point with band energies (10 atoms, 96 k-points, bands at 155 k-points): 10 s on 16 vCPUs (AMD EPYC).", "r²SCAN+rVV10 single point with band energies, 3 runs (10 atoms, 96 k-points): from 14 s (bands at 21 k-points) to 15 s (bands at 25 k-points) on 4 vCPUs (AMD EPYC), summing to 43 s.", "Together these used 23 vCPU-minutes."]}}